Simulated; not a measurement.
{"formula": "PtS2", "space_group": "P-3m1", "property": "an insulator's gap by GW with its levels iterated, and r²SCAN's screening held", "method": {"name": "evGW₀, starting from the crystal as relaxed in r²SCAN+rVV10", "program": "VASP 6.6.1; our DFT code", "as_run": ["evGW₀, by VASP on top of our DFT code's G₀W₀, on the structure that r²SCAN+rVV10 relaxed in our DFT code, without spin–orbit coupling or phonons. The levels in G are iterated, while the orbitals and the screening stay r²SCAN's."], "by_quantity": ["band gap, least direct gap: evGW₀"], "in_general": "The quasiparticle levels are put back into the Green's function until they reproduce themselves, while the orbitals and the screening stay r²SCAN's. That suits s and p semiconductors, and fails where r²SCAN's bands are poor. Spin–orbit coupling and phonons are left out. On nine simple solids it missed measured gaps, with phonons' effect removed, by 0.1 eV on average and 0.4 at worst. Our DFT code calculates the first step and VASP the further cycles. Our own scripts extrapolate the first step in plane waves and k-points, add the cycles' change, and interpolate onto denser bands."}, "notes": ["evGW₀, by VASP on top of our DFT code's G₀W₀, on the structure that r²SCAN+rVV10 relaxed in our DFT code, without spin–orbit coupling or phonons. The levels in G are iterated, while the orbitals and the screening stay r²SCAN's.", "Convergence: the first step is our DFT code's, extrapolated in its k-mesh and basis. What the cycles add to it is VASP's, on 36 k-points with the screening cut off at 100 eV. The numerical error is about ±0.09 eV, its largest part from the first step's extrapolations.", "Spin–orbit coupling on Pt can narrow the gap by tenths of an eV or more where its p or d states form a band edge, above all a degenerate one."], "values": {"band_gap_by_evGW₀_in_eV": 1.24, "least_direct_gap_by_evGW₀_in_eV": 1.54}, "structure": {"cell": {"a": 3.552, "c": 5.127}, "sites": [["Pt", "1a", 0, 0, 0], ["S", "2d", "1/3", "2/3", 0.2391]], "relaxed_in": "r²SCAN+rVV10", "starting_structure": "a measured one from the Crystallography Open Database"}, "notes_on_the_results": {"notes": ["Band gap by evGW₀: 1.24 eV, indirect, from Γ to a point near k = (0.01, 0.28, 0.3). The least direct gap is 1.54 eV, at a point near k = (0, 0.26, 0.28). Here k is in the reciprocal axes of the conventional cell.", "Between the two edge states r²SCAN gives a gap of 0.81 eV, one step of GW from it gives 1.18 and evGW₀ gives 1.24.", "One step keeps only the share Z of the correction, 0.74 at the top and 0.76 at the bottom, and iterating the levels restores part of the rest."], "on_the_method": {"caveats": ["The numerical error is about ±0.09 eV, its largest part from the first step's extrapolations."], "uncertainty_of_the_calculation": {"band gap": "0.09 eV"}}}, "run_times": {"this_calculation": ["Our DFT code, G₀W₀@r²SCAN quasiparticle energies with their ground state, 5 runs (3 atoms): from 3 s (9 k-points, 142 bands, 100 eV screening cutoff) to 14 min (288 k-points, 142 bands, 100 eV screening cutoff) on 4 vCPUs (Intel Xeon), summing to 18 min.", "Our DFT code, G₀W₀@r²SCAN quasiparticle energies with their ground state (3 atoms, 9 k-points, 1,885 bands, 600 eV screening cutoff): 3.0 min on 16 vCPUs (Intel Xeon).", "Our DFT code, r²SCAN+rVV10 single point with band energies (3 atoms, 450 k-points, bands at 45 k-points): 9 s on 4 vCPUs (Intel Xeon)."]}}